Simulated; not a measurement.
{"formula": "AgAsTeO6", "space_group": "P-31c", "property": "point defect", "of": {"defect": "N on O's site"}, "method": {"name": "r²SCAN supercell at one k-point, searched from several starting structures in PBEsol, corrected for its size, and set against HSE06's band edges", "program": "VASP 6.6.1, with our DFT code for the band edges and the permittivity, and pydefect 0.10.1 for the correction", "known_error": "Twenty-four acceptors' levels were 0.26 eV from measured ones on average, and mostly too deep; formation energies were 0.5 eV off for Schottky and Frenkel pairs, nearly all in halides, and a like calculation of neutral oxygen vacancies was 0.8 eV off."}, "notes": ["Charges from +1 to −1 were calculated, in a supercell of 72 atoms whose images lie 10.0 Å apart. There, at one mean-value k-point, away from Γ, VASP relaxed eight defect structures with PBEsol, and then, with r²SCAN, the best at each charge that the defect held. A relaxation stops, often at its first step in the second functional, once it is predicted to gain under 4 meV more in the first or 8 meV in the second, and that gain is counted. One that runs out of steps may have up to 50 meV left. The size correction (after Kumagai and Oba) uses a static permittivity of 6.1 to 10.9 by axis.", "Only the nearest neighbours are listed, so longer bonds may be left out.", "The remaining notes are on the crystal's structure and ground state.", "r²SCAN puts Cu's and Ag's filled d levels too high, so such a compound's gap is typically 0.8 to 1.5 eV too narrow, and can close."], "caution": "Some of these results are doubtful; see the notes after them.", "structure": {"cell": {"a": 5.023, "c": 10.606}, "sites": [["Ag", "2b", 0, 0, 0], ["As", "2c", "1/3", "2/3", 0.25], ["Te", "2d", "2/3", "1/3", 0.25], ["O", "12i", 0.0135, 0.3848, 0.1504]], "relaxed_in": "r²SCAN", "starting_structure": "a calculated one from the Alexandria database"}, "values": {"host_band_gap_eV": 2.11, "stable_charges": [0, -1], "transition_levels": [{"charges": "0/-1", "above_valence_band_eV": 1.31, "below_conduction_band_eV": 0.8}], "formation_energy_with_fermi_level_at_valence_band_top_eV": {"0": 4.23, "-1": 5.54}, "formation_energy_with_fermi_level_in_mid_gap_eV": 4.23, "growth_for_these_energies": {"chemical_potentials_from_elements_at_0_K_eV": {"N": -1.03, "O": -0.76}, "in_equilibrium_with": ["N₂ gas at 1000 K and 1 bar", "solid Ag₃AsO₄ from the Materials Project", "solid As₂Te₃O₁₁ from the Materials Project"]}, "unpaired_electrons": {"0": 1, "-1": 0}, "capture_of_a_carrier": {"charge_before": -1, "captures": "hole", "zero_phonon_line_eV": 1.31, "relaxation_energy_eV": 0.3, "mean_phonon_energy_meV": 39, "huang_rhys_factor": 7.7, "classical_barrier_to_nonradiative_capture_eV": 0.83, "emission_peak_if_radiative_eV": 1.0, "emission_width_at_300_K_eV": 0.32}}, "ground_state": {"method": "r²SCAN", "program": "our DFT code", "energy_above_hull_meV_per_atom": 0, "magnetic_order": "none"}, "notes_on_the_results": {"notes": ["Aligned by the mean electrostatic potential, HSE06's valence-band top lies 0.94 eV below r²SCAN's, and its conduction-band bottom 0.41 eV above r²SCAN's, whose gap is 0.76 eV with the supercell's settings. These values leave out spin–orbit coupling, which narrows the ground state's gap by 0.05 eV. Unless it is said below, a deep level stays put while those edges move, so its depth changes by that edge's shift.", "At a charge of −1, it has 1 As at 1.83 Å, 1 Te at 1.93 Å and 1 Ag at 2.19 Å, where O had 1 As at 1.85 Å, 1 Te at 1.94 Å and 1 Ag at 2.48 Å. At a charge of 0, with one unpaired electron and 62% of the atoms' spin on one Ag and one N, it has 1 As at 1.87 Å, 1 Te at 1.99 Å and 1 Ag at 2.16 Å, where O had 1 As at 1.85 Å, 1 Te at 1.94 Å and 1 Ag at 2.48 Å.", "By these energies the crystal can't form from O₂ at 1000 K and 1 bar (−1.10 eV for O), so the growth that needs the least of that gas is taken, whether or not it is the best.", "At a charge of −1 the defect can capture a hole from the valence-band top, which frees 1.31 eV. The atoms then move, by 1.7 amu^½ Å in mass-weighted distance, and give 0.30 eV to phonons, so the emission peaks at 1.00 eV. Of that relaxation, 0.21 eV is the correction for the cell's size, mostly for the ions' polarisation beyond it. The motion and its forces are only those within the cell. By the forces that set off that motion, the phonons' mean energy is 39 meV, and so the Huang–Rhys factor is 7.7. That makes the band 0.26 eV wide at half its height in the cold, and 0.32 eV at 300 K. The two states' parabolas cross 0.83 eV up, which is the classical barrier to capture without light. Any error in HSE06's gap passes into these energies. Stiff modes rule the phonons' mean energy, so the Huang–Rhys factor is a lower bound. The hole is taken from its band's edge, though by this method it first traps itself in this crystal, by 0.24 eV, which would lower the zero-phonon line by as much. In our tests in GaN, this method's emission peaks were 0.15 to 0.9 eV too low.", "With the Fermi level at the valence-band top, the formation energy is 5.61 eV at a charge of +1. By these runs that charge is never stable, and in a larger cell the defect may not keep it."]}, "run_times": {"this_property": ["Our DFT code, r²SCAN single point (18 atoms, 48 k-points): 11 s on 4 vCPUs (Intel Xeon).", "Our DFT code, HSE06 single point with band energies (18 atoms, 75 k-points, bands at 3 k-points): 97 s on 16 vCPUs (Intel Xeon).", "Our DFT code, r²SCAN single point with band energies (18 atoms, 108 k-points, bands at 4 k-points): 17 s on 4 vCPUs (Intel Xeon).", "Our DFT code, r²SCAN DFPT Γ-point phonons, permittivity and Born charges with their ground state (18 atoms, 108 k-points, further k-points of its own for the field's response): 1.8 min on 16 vCPUs (Intel Xeon).", "pydefect, finite-size charge corrections, 16 runs: 2 to 4 s each on 4 vCPUs (AMD EPYC), summing to 39 s.", "Its runs, timed or not, include those on the perfect crystal, and any on an element, but not those behind its hull of competing phases."]}}